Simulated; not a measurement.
{"reaction": "SiH3(NSi2H6) → SiH2(NSi2H6) + H", "what": "Loss of H from trisilylamine (TSA) as a radical, in the gas", "ligands": {"NSi2H6": "disilylamido"}, "about": "Each species is calculated as one uncharged molecule in vacuum, in its lowest form found, whatever its form in a real solid, liquid or vapour. Molecules are chosen to fill series, and some have never been made.", "series": ["Loss of H from SiH3Z as a radical, in the gas"], "method": {"program": "The DFT code, in Gaussian basis sets, with all electrons and scalar relativity (X2C).", "structures": "Shapes, conformers and spins were searched with the learned potential OrbMol-v2. The lowest few of each spin were then relaxed in PBE0-D3(BJ), which also gave the harmonic vibrations. That used x2c-TZVPPall on C and H, and the energies' basis on other atoms.", "energies": "Single points on those structures, each with a search for lower electronic states, in x2c-TZVPPall (quadruple zeta from K on) with added diffuse functions, and with no counterpoise correction. Open shells are unrestricted, and so is a singlet where that lowers it. Each species has the spin that is lowest in ωB97M-V, which is the main method. ωB97M(2) is a double hybrid.", "CCSD(T)": "On restricted Hartree–Fock orbitals, in x2c-TZVPPall, plus MP2's change on going to x2c-QZVPPall with added diffuse functions. Hf to Hg instead have cc-pwCVTZ-PP and cc-pwCVQZ-PP, with core potentials. The valence is correlated, with any shells just under it, and the rest is frozen. It isn't extrapolated to a complete basis.", "thermal_terms": "An ideal gas at 1 bar, of rigid rotors with PBE0-D3(BJ)'s unscaled harmonic vibrations. The entropy of modes under about 100 cm⁻¹ is damped by Grimme's formula. Only one conformer counts, so entropies and free energies of floppy molecules are rough. All the methods share these terms, and the spin–orbit shift.", "charges_and_bond_orders": "Intrinsic charges and spin populations come from the DFT code's own form of intrinsic atomic orbitals, and bond orders are Wiberg–Mayer indices in similar orbitals.", "spin_orbit_coupling": "Only degenerate radicals' first-order lowering is counted, from their PBE0 orbitals, or for a free atom from the DFT code's built-in PBE atom."}, "check_against_measurements": "On 36 measured main-group bond enthalpies (nearly all to H, halogens or alkyls, and none of them to Ga or In), ωB97M-V is off by a mean of 10 kJ/mol (3.1%), and passes the marks that were set beforehand. Its changes between like molecules are 18% off, and 40 of the 40 clear ones have the right sign. The other methods' mean errors are PBE0-D3(BJ) 4.7% on 39, r²SCAN-D4 5.4% on 39, ωB97M(2) 3.3%, CCSD(T) 3.3% on 38. Cases that the two ωB97M functionals were probably fitted to don't count for those.", "check_of_the_search": "Of 139 random reactions that were searched again, with 2.5 times the effort and other random starts, 0 of 263 species and 2 of 32 saddles came out over 4 kJ/mol lower. The largest fall in a barrier was 41 kJ/mol (13%). The reaction enthalpies moved by a mean of 0.1 kJ/mol (0.04%). That leaves out 1 whose repeat hadn't ended.", "products_less_reactants": {"enthalpy_at_298_K_kJ_per_mol": {"ωB97M-V": 385.0, "PBE0-D3(BJ)": 362.3, "r²SCAN-D4": 363.1, "ωB97M(2)": 384.3, "CCSD(T)": 382.8}, "agreement": "The 5 values agree on its sign. They span 23 kJ/mol, or 6% of ωB97M-V's.", "its_parts_kJ_per_mol": {"ωB97M-V electronic energy": 404.5, "spin–orbit shift": 0.0, "PBE0-D3(BJ) zero-point energy": -25.3, "heating to 298 K": 5.7}, "PBE0-D3(BJ)_entropy_at_298_K_J_per_mol_K": 131, "ωB97M-V_Gibbs_energy_at_1_bar_kJ_per_mol": {"298 K": 346, "500 K": 318, "700 K": 289}, "D3(BJ)_dispersion's_part_of_PBE0's_value_kJ_per_mol": 1.2}, "the_broken_bond_in_PBE0-D3(BJ)": {"ligand": "H", "distances_Å": {"Si–H": 1.487}, "bond_order": 0.94, "relaxed_force_constant_N_per_m": 280, "ligand's_intrinsic_charge_e": -0.13, "ligand's_Bader_charge_e": -0.68, "electronic_energy_to_part_the_unrelaxed_fragments_kJ_per_mol": 390, "their_relaxation_afterwards_kJ_per_mol": {"the rest": -9, "the ligand": 0}}, "ceilings_on_the_rate": {"method": "A rough ceiling, as no path was searched: the equilibrium constant, times the rate at which the two products would rejoin if every collision of hard spheres 5 Å across did so, and at most kT/h. A barrier to rejoining, a change of spin or the need to line up makes the real rate lower, perhaps by powers of ten. It's the forward rate alone, in the high-pressure limit, so a small molecule at a reactor's pressure can be far slower, and a surface far faster. The rates aren't checked against measurements, and an error of 10 kJ/mol changes one 8-fold at 300 °C. The methods share their entropies, whose error can be tenfold too, and isn't in the spread.", "200 °C": {"log10_of_the_rate_per_s": {"ωB97M-V": -24.9, "PBE0-D3(BJ)": -22.4, "r²SCAN-D4": -22.5, "ωB97M(2)": -24.9, "CCSD(T)": -24.7}, "spread_across_methods_in_powers_of_ten": 2.5, "in_ωB97M-V": {"set_by": "the products' parting", "ΔH_kJ_per_mol": 388, "log10_of_the_prefactor_of_exp(−ΔH/RT)_per_s": 17.8}}, "300 °C": {"log10_of_the_rate_per_s": {"ωB97M-V": -17.5, "PBE0-D3(BJ)": -15.4, "r²SCAN-D4": -15.5, "ωB97M(2)": -17.4, "CCSD(T)": -17.3}, "spread_across_methods_in_powers_of_ten": 2.1, "in_ωB97M-V": {"set_by": "the products' parting", "ΔH_kJ_per_mol": 389, "log10_of_the_prefactor_of_exp(−ΔH/RT)_per_s": 17.9}}, "400 °C": {"log10_of_the_rate_per_s": {"ωB97M-V": -12.3, "PBE0-D3(BJ)": -10.5, "r²SCAN-D4": -10.6, "ωB97M(2)": -12.2, "CCSD(T)": -12.1}, "spread_across_methods_in_powers_of_ten": 1.8, "in_ωB97M-V": {"set_by": "the products' parting", "ΔH_kJ_per_mol": 389, "log10_of_the_prefactor_of_exp(−ΔH/RT)_per_s": 18.0}}}, "species": [{"species": "SiH3(NSi2H6)", "name": "trisilylamine (TSA)", "formula": "H9NSi3", "spin": "singlet", "starts_relaxed": {"by the learned potential": 16, "by DFT, until clearly higher": 1}, "in_PBE0-D3(BJ)": {"bonds_to_the_centre": [{"ligand": "H", "count": 3, "distances_Å": {"Si–H": 1.487}, "bond_order": 0.94, "relaxed_force_constant_N_per_m": 280, "ligand's_intrinsic_charge_e": -0.13}, {"ligand": "NSi2H6", "count": 1, "distances_Å": {"Si–N": 1.735}, "bond_order": 0.85, "relaxed_force_constant_N_per_m": 389, "ligand's_intrinsic_charge_e": -0.38}], "angles_degrees": {"H–Si–H": [108, 109], "H–Si–N": [107, 111]}, "centre's_charge_e": {"intrinsic": 0.79, "Bader": 2.83}, "dipole_moment_D": 0.0, "highest_filled_level_eV": -7.68, "orbital_gap_eV": 7.14, "zero_point_energy_kJ_per_mol": 214.9, "entropy_at_298_K_J_per_mol_K": 361, "strongest_harmonic_infrared_bands_[cm⁻¹,km/mol]": [[938, 1090], [964, 394], [1016, 285], [2213, 455], [2220, 453]], "atoms_Å": "Si 0.000 0.000 0.000; H 1.149 -0.921 0.203; H -0.486 -0.125 -1.398; H -1.106 -0.387 0.913; Si -0.524 2.951 0.202; N 0.563 1.606 0.334; Si 2.214 1.868 0.798; H -1.846 2.410 -0.209; H -0.668 3.662 1.499; H -0.057 3.929 -0.814; H 3.154 1.410 -0.258; H 2.386 3.330 1.008; H 2.544 1.150 2.056"}}, {"species": "SiH2(NSi2H6)", "name": "(disilylamido)dihydridosilicon", "formula": "H8NSi3", "spin": "doublet", "⟨S²⟩_in_ωB97M-V": 0.751, "starts_relaxed": {"by the learned potential": 24, "by DFT, until clearly higher": 2}, "in_PBE0-D3(BJ)": {"bonds_to_the_centre": [{"ligand": "H", "count": 2, "distances_Å": {"Si–H": 1.493}, "bond_order": 0.94, "relaxed_force_constant_N_per_m": 264, "ligand's_intrinsic_charge_e": -0.12}, {"ligand": "NSi2H6", "count": 1, "distances_Å": {"Si–N": 1.736}, "bond_order": 0.96, "relaxed_force_constant_N_per_m": 386, "ligand's_intrinsic_charge_e": -0.34}], "angles_degrees": {"H–Si–H": [110], "H–Si–N": [107, 110]}, "centre's_charge_e": {"intrinsic": 0.57, "Bader": 2.1}, "centre's_intrinsic_spin_population": 0.84, "dipole_moment_D": 0.32, "highest_filled_level_eV": -5.81, "orbital_gap_eV": 3.56, "zero_point_energy_kJ_per_mol": 189.6, "entropy_at_298_K_J_per_mol_K": 378, "strongest_harmonic_infrared_bands_[cm⁻¹,km/mol]": [[902, 129], [933, 644], [977, 431], [2218, 257], [2223, 339]], "atoms_Å": "Si 0.000 0.000 0.000; H 0.244 1.073 1.009; H -0.802 0.530 -1.143; Si 1.662 -0.819 -2.369; N 1.504 -0.571 -0.652; Si 2.836 -0.968 0.394; H 0.513 -1.602 -2.890; H 2.922 -1.573 -2.597; H 1.724 0.473 -3.097; H 3.169 -2.413 0.313; H 2.432 -0.631 1.783; H 4.044 -0.189 0.021"}}, {"species": "H", "name": "hydrogen atom", "formula": "H", "smiles": "[H]", "spin": "doublet", "⟨S²⟩_in_ωB97M-V": 0.75}], "run_times": ["search over shapes, conformers and spins, with the learned potential OrbMol-v2, 2 runs (12 to 13 atoms): 17 to 18 s each on 4 vCPUs (AMD EPYC).", "PBE0-D3(BJ) relaxations and vibrations, in the DFT code, 3 runs (1 to 13 atoms): 4 to 69 s each on 4 vCPUs (AMD EPYC, Intel Xeon).", "single points in four functionals, with PBE0's charges and bond orders, in the DFT code, 3 runs (1 to 13 atoms): 7 to 42 s each on 4 vCPUs (AMD EPYC, Intel Xeon).", "CCSD(T) in a triple-zeta basis, and MP2 in a quadruple-zeta one, in the DFT code, 2 runs (12 to 13 atoms): 15 to 66 s each on 16 vCPUs (AMD EPYC).", "CCSD(T) in a triple-zeta basis, and MP2 in a quadruple-zeta one, in the DFT code (1 atoms): 2 s on 4 vCPUs (AMD EPYC).", "PBE0-D3(BJ) single points of the two unrelaxed fragments, in the DFT code (12 atoms): 5 s on 4 vCPUs (AMD EPYC)."]}